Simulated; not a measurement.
{"formula": "C36H20Fe4O12P2S2", "space_group": "P-1", "property": "orbital make-up of the electronic states", "method": {"name": "r²SCAN+rVV10, with Löwdin's projections of the states", "program": "our DFT code", "known_error": "In our tests on 61 crystals, our DFT code and VASP agreed within 0.05 eV on a centre and 1 point on a share nine times in ten, but another choice of orbitals often changes a share by 10 to 60% of itself, and typically moves a centre by 0.1 eV, or by 0.3 for an early metal's d and 0.7 for a metal's p."}, "notes": ["Our DFT code projects the states on free atoms' orbitals, made orthogonal by Löwdin's method, and our own script averages over energy, so counts and shares are approximate.", "A shell's centre is the mean energy of the middle 80% of its filled states, over all its element's atoms, and its marks are the means around their 10% and 90% points. Its count includes its share of the bonds, so a formally empty shell has one too.", "What a shell has below the lowest energy that is counted, as in the 2s bands of N, O and F, is left out, so its count can be short.", "Energies are from the valence-band top, and states are counted down to −12 eV. A shell may have gaps between its marks, so its centre is a mean and needn't be a level. Weight in a distant band can pull a mark far out, and the centre too.", "The shares of the highest filled and the lowest empty state are means over any states that are degenerate with them. Those within 0.3 eV can differ, since a flatter band nearby can outweigh that state.", "The rest of the states lies in shells that aren't named, such as most elements' outer s, or in no orbital, as between the atoms. Most metals' empty p shells aren't projected on, so their neighbours' counts and shares take in part of that weight.", "The remaining notes are on the crystal's structure and ground state.", "In a crystal of molecules, the gap in r²SCAN+rVV10 was typically 35 to 45% narrower than by G₀W₀ in our tests."], "values": {"filled_shells": {"Fe 3d": {"electrons_per_atom": 6.9, "centre_eV": -1.83, "lower_mark_eV": -5.9, "upper_mark_eV": -0.4}, "H 1s": {"electrons_per_atom": 0.7, "centre_eV": -5.62, "lower_mark_eV": -9.8, "upper_mark_eV": -2.9}, "C 2p": {"electrons_per_atom": 2.7, "centre_eV": -4.84, "lower_mark_eV": -8.9, "upper_mark_eV": -1.0}, "P 3p": {"electrons_per_atom": 3.0, "centre_eV": -3.39, "lower_mark_eV": -7.6, "upper_mark_eV": -0.6}, "O 2p": {"electrons_per_atom": 4.4, "centre_eV": -6.2, "lower_mark_eV": -8.8, "upper_mark_eV": -3.3}, "S 3p": {"electrons_per_atom": 4.1, "centre_eV": -3.19, "lower_mark_eV": -6.5, "upper_mark_eV": -0.7}}, "shares_within_0.3_eV_of_the_valence_band_top_percent": {"Fe 3d": 49, "C 2p": 17, "O 2p": 9, "S 3p": 7, "P 3p": 1, "the rest": 18}, "shares_within_0.3_eV_of_the_conduction_band_bottom_percent": {"Fe 3d": 50, "C 2p": 15, "S 3p": 8, "O 2p": 6, "P 3p": 2, "the rest": 18}, "shares_of_the_highest_filled_state_percent": {"Fe 3d": 48, "C 2p": 14, "S 3p": 12, "O 2p": 7, "P 3p": 1, "the rest": 17}, "shares_of_the_lowest_empty_state_percent": {"Fe 3d": 50, "C 2p": 15, "S 3p": 8, "O 2p": 6, "P 3p": 2, "the rest": 19}}, "structure": {"cell": {"a": 9.884, "b": 10.387, "c": 11.236, "alpha": 103.37, "beta": 101.74, "gamma": 116.99}, "sites": [["Fe", "2i", 0.0935, 0.2197, 0.3824], ["Fe", "2i", 0.1902, 0.8874, 0.5966], ["H", "2i", -0.017, 0.0615, 0.891], ["H", "2i", 0.1037, 0.5958, 0.7439], ["H", "2i", 0.0936, 0.3173, 0.0601], ["H", "2i", 0.1319, 0.4688, 0.897], ["H", "2i", 0.229, 0.6115, 0.1366], ["H", "2i", 0.2816, 1.0163, 0.0688], ["H", "2i", 0.3071, 0.8872, 0.2199], ["H", "2i", 0.393, 0.5003, 0.1663], ["H", "2i", 0.4679, 0.1745, 0.9227], ["H", "2i", 0.4223, 0.5717, 0.9051], ["C", "2i", 0.1132, 0.1418, 0.9345], ["C", "2i", 0.1177, 0.7945, 0.4237], ["C", "2i", 0.1492, 0.6615, 0.8479], ["C", "2i", 0.1649, 0.5889, 0.9347], ["C", "2i", 0.1598, 0.3934, 0.353], ["C", "2i", 0.1761, 0.2861, 0.031], ["C", "2i", 0.1881, 0.8158, 0.8943], ["C", "2i", 0.2118, 0.3237, 0.5526], ["C", "2i", 0.2177, 0.1004, 0.8953], ["C", "2i", 0.2201, 0.6688, 0.0688], ["C", "2i", 0.2271, 0.177, 0.3263], ["C", "2i", 0.2485, 0.8966, 0.0297], ["C", "2i", 0.2634, 0.8233, 0.1158], ["C", "2i", 0.268, 0.7694, 0.6205], ["C", "2i", 0.3432, 0.3886, 0.0898], ["C", "2i", 0.3749, 0.0552, 0.6247], ["C", "2i", 0.3856, 0.2057, 0.9524], ["C", "2i", 0.4477, 0.3484, 0.0498], ["P", "2i", 0.1436, 0.9058, 0.7836], ["O", "2i", 0.0738, 0.7327, 0.3126], ["O", "2i", 0.2115, 0.5079, 0.3351], ["O", "2i", 0.2909, 0.392, 0.6612], ["O", "2i", 0.3183, 0.1507, 0.2952], ["O", "2i", 0.3208, 0.6935, 0.6345], ["O", "2i", 0.491, 0.1653, 0.6364], ["S", "2i", 0.0508, 0.0092, 0.5969]], "relaxed_in": "r²SCAN+rVV10", "starting_structure": "a measured one from the Crystallography Open Database"}, "ground_state": {"method": "r²SCAN+rVV10", "program": "our DFT code", "energy_above_hull_meV_per_atom": 331, "magnetic_order": "none"}, "notes_on_the_results": {"notes": ["The remaining notes are on the crystal's structure and ground state.", "Its volume ends 8% smaller than in the measured structure from which it began. The calculation leaves out thermal and zero-point expansion."]}, "run_times": {"this_property": ["Our DFT code, r²SCAN+rVV10 single point with density of states (76 atoms, 3×3×3 k-mesh, 294-point k-mesh for the density of states): 18 min on 16 vCPUs (Intel Xeon)."]}}